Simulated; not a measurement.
{"formula": "CaYSe2F", "space_group": "P4/nmm", "property": "refractive index and optical absorption", "method": {"name": "r²SCAN by independent particles, moved to HSE06's gap, without excitons, local fields, phonons or spin–orbit coupling", "program": "dft", "known_error": "In our tests on 54 crystals with direct gaps over 1.2 eV, it missed the refractive index measured below the gap by 3% on average, while Abbe numbers were about a quarter too high, and absorption near the edge was often only half the measured."}, "caution": "Some of these results are doubtful; see the notes after them.", "structure": {"origin_choice": 2, "cell": {"a": 4.003, "c": 14.216}, "sites": [["Ca", "2c", 0.25, 0.25, 0.0887], ["Y", "2c", 0.25, 0.25, 0.6292], ["Se", "2c", 0.25, 0.25, 0.4093], ["Se", "2c", 0.25, 0.25, 0.8124], ["F", "2a", 0.75, 0.25, 0]], "relaxed_in": "r²SCAN", "starting_structure": "a calculated one from the Alexandria database"}, "values": {"refractive_index_at_long_wavelengths": 2.4, "electronic_permittivity": 5.77, "refractive_index_at_589_nm": 2.49, "refractive_index_at_589_nm_by_polarisation": {"across c": 2.44, "along c": 2.59}, "birefringence_at_long_wavelengths": 0.039, "birefringence_at_589_nm": 0.148, "abbe_number": null, "onset_of_direct_absorption_at_1_per_μm_eV": 0.66, "onset_above_band_gap_eV": 0.18, "onset_of_direct_absorption_at_10_per_μm_eV": 3.3, "direct_absorption_at_589_nm_per_μm": 0.8, "efficiency_of_an_ideal_solar_cell_0.5_μm_thick_by_direct_absorption_percent": 7.2}, "ground_state": {"method": "r²SCAN", "program": "dft", "energy_above_hull_meV_per_atom": 108, "magnetic_order": "none"}, "notes_on_the_results": {"notes": ["Every transition is moved up by 0.37 eV, which makes the least direct gap 0.64 eV, as in HSE06. The band gap in HSE06 is 0.48 eV, and without phonons nothing is absorbed between the two.", "The transition across r²SCAN's least direct gap, at Γ, is weak: its Kane energy 2|p|²/m is 0.15 eV, as a mean over polarisations (0.23 across c and 0.00 along c). That is summed over the 4 transitions within about 0.03 eV of the lowest. The first transition at that point whose mean Kane energy is 1 eV or more lies 1.91 eV higher.", "Some polarisation reaches 1 per μm at 0.65 eV, but from 1.88 to 2.49 eV none does, and only at 2.79 eV do they all. By axis, it is first reached at 0.65 eV across c and 2.79 eV along c. In between, the strongest absorption falls back to 0.76 per μm, at 1.05 eV.", "Up to 8 eV, the mean ε₂, smoothed by 0.1 eV, has peaks of 0.64 at 0.8 eV, 7.1 at 4.6 eV, 8.1 at 6.2 eV and 6.0 at 7.7 eV.", "Light of 589 nm lies above the direct gap, so the index there is the real part of a complex one, which we haven't tested and which can change fast with the wavelength. The mean index rises by 0.2510 from 656 to 486 nm, for an Abbe number of 6.0, which doesn't count, since the crystal absorbs at or near those wavelengths.", "Sunlight (AM1.5G) offers 66.8 mA/cm² above the band gap of 0.48 eV, of which a film 500 nm thick on a mirror, with no reflection at its front, absorbs 36.8 by direct transitions. With only the radiative loss of a perfect absorber with that gap, a film's efficiency would be 7.2%. That is as uncertain as the absorption near the edge.", "The shift exceeds the gap that it corrects, so the strength of the absorption near the edge is uncertain.", "Spin–orbit coupling, which is left out, narrows the least direct gap by 0.12 eV, and may move the onsets by as much.", "A weaker band lies below the main absorption, and the onset at 1 per μm may be either's.", "The onsets share the error of HSE06's gap. In our tests on 27 semiconductors to which it gave under 1 eV, HSE06 missed the measured gap by 0.2 eV on average.", "The remaining notes are on the crystal's structure and ground state.", "In r²SCAN, a gap as narrow as this crystal's is often half the real one, or less."]}, "run_times": {"this_property": ["HSE06 single point with band energies, 6 runs (10 atoms, 98 k-points): from 25 s (bands at 2 k-points) to 37 s (bands at 9 k-points) on 16 vCPUs (AMD EPYC), summing to 2.9 min.", "r²SCAN single point with independent-particle optics (10 atoms, 243 k-points, 123 bands, k·p interpolation between the k-points): 50 s on 4 vCPUs (AMD EPYC).", "r²SCAN single point with independent-particle optics (10 atoms, 243 k-points, 1 k-point for the optics, 33 empty bands): 18 s on 4 vCPUs (AMD EPYC).", "Together these used 51 vCPU-minutes."]}}